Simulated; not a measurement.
{"formula": "La5O2NS4", "space_group": "C2/m", "property": "spin–orbit splittings at the band edges", "method": {"name": "r²SCAN with spin–orbit coupling", "program": "dft", "known_error": "In our tests on 11 semiconductors with no atom heavier than tellurium, r²SCAN's split-off energies were typically 5% under the measured ones (in Carrier and Wei, arXiv:cond-mat/0403409), while its gaps are usually too narrow, and its spin splittings have had only one test against measurement (Sakano et al., arXiv:1205.3005)."}, "notes": ["The bands, and so the gap, were made self-consistent with spin–orbit coupling, with no atom moved.", "The crystal has an inversion, which with time reversal keeps every level twofold, so no band's spins are split.", "Coordinates of k are in the reciprocal axes of the conventional cell.", "The remaining notes are on the crystal's structure and ground state.", "The gap in r²SCAN is typically 20 to 30% too narrow, by our tests."], "structure": {"cell": {"a": 15.784, "b": 4.097, "c": 16.79, "beta": 101.04}, "sites": [["La", "4i", 0.0165, 0, 0.1673], ["La", "4i", 0.0778, 0, 0.5933], ["La", "4i", 0.2667, 0, 0.2064], ["La", "4i", 0.3592, 0, 0.5859], ["La", "4i", 0.3756, 0, 0.9755], ["O", "4i", 0.1379, 0, 0.0964], ["O", "4i", 0.4966, 0, 0.0857], ["N", "4i", 0.0728, 0, 0.4504], ["S", "4i", 0.1785, 0, 0.9005], ["S", "4i", 0.2869, 0, 0.4058], ["S", "4i", 0.3424, 0, 0.7567], ["S", "4i", 0.453, 0, 0.2836]], "relaxed_in": "r²SCAN", "starting_structure": "a calculated one from the Materials Project"}, "values": {"r²SCAN_gap_without_the_coupling_eV": 1.71, "r²SCAN_gap_with_the_coupling_eV": 1.7, "valence_top_at": "near k = (0, 0.51, 0)", "conduction_bottom_at": "zone-boundary point k = (1, 0, 0)", "valence_spin_splitting_meV": 0, "valence_spin_splitting_coefficient_α_eV_Å": 0, "conduction_spin_splitting_meV": 0, "conduction_spin_splitting_coefficient_α_eV_Å": 0}, "ground_state": {"method": "r²SCAN", "program": "dft", "energy_above_hull_meV_per_atom": 3, "magnetic_order": "none"}, "notes_on_the_results": {"notes": ["Without the coupling, neither edge is a threefold level that lies clear of the other bands, so no split-off energy is given."]}, "run_times": {"this_property": ["r²SCAN+SOC single point with band energies (24 atoms, 24 k-points, with a search for the band edges): 37 min on 16 vCPUs (AMD EPYC)."]}}